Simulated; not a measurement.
{"formula": "BaFe2(PO4)2", "space_group": "P1", "property": "effective masses", "method": {"name": "r²SCAN+U without spin–orbit coupling or phonons, as the bare bands' conductivity masses, averaged over each edge's carriers at 300 K", "program": "The DFT code and BoltzTraP2 26.3.1"}, "notes": ["A carrier's mass is the harmonic mean over directions.", "The distance to the next band is the least at one k-point, among the states within 0.1 eV of the edge.", "The moments are held in their order, which a real crystal may have lost at 300 K. Another order, even of nearly the same energy, can halve or double a heavy mass.", "Values are capped at 50 mₑ. A heavier mass is only rough, and the interpolation's noise can make it far too light.", "These masses can depend strongly on the U, and with the same U two codes differed by a quarter in one of our tests. Real carriers in such a crystal may hop as small polarons, which are left out.", "The remaining notes are on the crystal's structure and ground state.", "In our tests on oxides, the gap in r²SCAN with a U missed measured ones by 0.5 eV on average, and was about as often too wide as too narrow.", "r²SCAN+U can choose the wrong magnetic order, or give one to a crystal that really has none.", "With a U, an order of the d orbitals can distort a crystal far more than it really does."], "caution": "Some of these results are doubtful; see the notes after them.", "values": {"electron_mass_mₑ": 15, "electron_masses_by_direction_mₑ": {"along a": 4.9, "at 7° from [1−1−1]": "over 50", "at 28° from [01−1]": "over 50"}, "electron_density_of_states_mass_mₑ": 14, "effective_density_of_conduction_states_at_300_K_per_cm3": 1.3e+21, "distance_to_the_next_conduction_band_of_its_spin_eV": 0.07, "hole_mass_mₑ": 15, "hole_masses_by_direction_mₑ": {"along a": 5.1, "at 15° from the normal to the ac plane": "over 50", "at 5° from the normal to the ab plane": "over 50"}, "hole_density_of_states_mass_mₑ": 14, "effective_density_of_valence_states_at_300_K_per_cm3": 1.3e+21, "distance_to_the_next_valence_band_of_its_spin_eV": 0.22}, "structure": {"cell": {"a": 4.882, "b": 4.886, "c": 8.27, "alpha": 73.25, "beta": 73.7, "gamma": 60.16}, "sites": [["Ba", "1a", 0, 0, 0], ["Fe", "1a", 0.1728, 0.1665, 0.4898], ["Fe", "1a", 0.8265, 0.8405, 0.5106], ["P", "1a", 0.4232, 0.4301, 0.7279], ["P", "1a", 0.5822, 0.5793, 0.2728], ["O", "1a", 0.1552, 0.4438, 0.6528], ["O", "1a", 0.2579, 0.853, 0.3394], ["O", "1a", 0.3497, 0.3614, 0.9215], ["O", "1a", 0.4347, 0.7568, 0.6679], ["O", "1a", 0.5769, 0.2495, 0.3419], ["O", "1a", 0.6369, 0.6411, 0.0791], ["O", "1a", 0.7536, 0.1609, 0.665], ["O", "1a", 0.8579, 0.5733, 0.3352]], "relaxed_in": "r²SCAN+U (U = 2.5 eV on Fe)", "starting_structure": "a calculated one from the Materials Project"}, "ground_state": {"method": "r²SCAN+U", "program": "dft", "energy_above_hull_meV_per_atom": 0, "magnetic_order": "antiferromagnetic"}, "notes_on_the_results": {"notes": ["Electrons: 4.92 mₑ along a, 560 at 7° from [1−1−1] and 2000 at 28° from [01−1], with a harmonic mean of 14.6. Their density-of-states mass, with all bands and valleys, is 14.2 mₑ. At the edge's own wavevector, the next band of its spin lies 0.12 eV higher. Among the states within 0.1 eV of the edge, that vertical distance falls to about 0.07 eV.", "Holes: 5.13 mₑ along a, 380 at 15° from the normal to the ac plane and 1900 at 5° from the normal to the ab plane, with a harmonic mean of 15.1. Their density-of-states mass, with all bands and valleys, is 13.9 mₑ. At the edge's own wavevector, the next band of its spin lies 0.32 eV lower. Among the states within 0.1 eV of the edge, that vertical distance falls to about 0.22 eV.", "The magnetic cell is twice as large as the crystal's primitive cell. That folds the bands, so the next band can be the same one, brought from another wavevector.", "The remaining notes are on the crystal's structure and ground state.", "The crystal's relaxation began in space group P-1 with 13 atoms in the primitive cell, and didn't keep that symmetry."], "on_the_method": {"known_error": "We have no test on magnets or on bands as narrow as its electrons' and holes', whose masses depend strongly on the functional and the U, and whose real carriers often hop as small polarons."}}, "run_times": {"this_property": ["r²SCAN+U single point with band energies, 4 runs (26 atoms, 128 k-points, spin-polarised): from 2.0 min (bands at 91 k-points) to 3.4 min (bands at 320 k-points) on 16 vCPUs (AMD EPYC), summing to 11 min.", "BoltzTraP2, band interpolation and Boltzmann transport (26 atoms, 12 bands, 180 irreducible k-points): 5 s on 4 vCPUs (AMD EPYC).", "Together these used 2.8 vCPU-hours."]}}